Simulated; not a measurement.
{"property": "binding of a point defect to a dislocation", "host": "GaAs", "host_structure": "zinc-blende", "dislocation": "Frank partial of vacancy type", "burgers_vector": "1/3⟨111⟩, 3.27 Å long", "line": "⟨110⟩", "fault_plane": "{111}", "core": "As core", "form": "a bonding that the learned potential proposed, split or spread over 10 Å", "defect": "Cr in place of Ga", "series": ["Substitutes for Ga, and its vacancy, at the Frank partial of vacancy type (As core) in GaAs, by defect", "Cr in place of Ga at the dislocations of GaAs, by dislocation"], "definition": "The defect's energy in the perfect crystal less that at its best place found at the core, each over the same cell without it, so that a positive value means attraction. The defect is defined by the atoms added and removed, and may take any shape. The main value has the Fermi level 58% of the way up each method's own gap, which is about as near to the middle as the clean cores stay neutral in both r²SCAN and HSE06, and on each side the charge that HSE06 makes stable there, among those found. The cores' own bands keep their filling.", "cell": "A periodic cell of 616 atoms, 16.0 Å long along the line, has two straight dislocations of opposite sign, joined by a ribbon of intrinsic stacking fault. Each lies 18 Å from the nearest other, and the cell was strained to cancel its mean stress, except along the line. The two cores are chemically unlike, and can carry opposite charges, which shifts each one's electrostatic potential. One dislocation takes the defect.", "method": "Plane-wave PAW DFT in our DFT code, at 0 K, with no vibrations or spin–orbit coupling. Every run has a cutoff of 330 eV (the middle of its fade, and below the program's default for many elements), with our DFT code's larger frozen core for As, and Gaussian smearing of 0.01 eV. r²SCAN relaxed the structures, at its own lattice. The values in HSE06 and a dielectric-dependent r²SCAN hybrid (8.6% exact exchange, which is 1/ε∞ in r²SCAN) are single points on those. Each supercell's energy follows our DFT code's search for lower electronic states, magnetic ones included. The reference is a perfect supercell of 576 atoms with the same length along the line. Forces are under 0.02 eV/Å, at the k-point (¼, ¼, ¼). Charged cells have Kumagai and Oba's correction, with r²SCAN's static permittivity (a mean of 13.7), and the two cells are aligned by the potential at the atoms farthest from the cores. A charge counts only where our own test finds its carriers bound to the defect, and not spread through the cell or along a core. A carrier that only a hybrid's own relaxation would trap is missed.", "search": "At the core the learned potential PET-OMat made 63 relaxations, from unlike sites and from random leaps. At each charge of the main search another learned potential relaxed 43 starts. DFT relaxed 37 structures: the lowest of those and some sites picked for their strain or bonding, and at other charges its own lowest, and some in or beside the form in which the clean core traps a pair of carriers. The perfect crystal was searched likewise, with 5 in DFT.", "known_errors": "This kind of calculation missed its small check against measurements. In Si, r²SCAN binds neutral O 44% and neutral B 90% more strongly than measured, and neutral Au 53% more weakly, though measurements average over sites. A weaker check of sites, mostly against images of nitride alloys, passed with 9 of 10: in eight cases in GaN, AlN and diamond (four from one experiment) r²SCAN puts the solute on the observed side of the core, as its size alone would, and in GaN it picks the dislocation that gathers more Al, but not the one that gathers more Mg. Binding energies in other hosts, and the charge levels, are unchecked. In 15 repeats, a cell with 1.8 times the atoms changed r²SCAN's binding by 0.025 eV (3%) on average, and by up to 0.08 eV (20%) for a charged dopant in GaAs. In 5, a longer line changed it by 0.016 eV (1%) on average. In 29 random cases, two searches from different seeds, one twice as wide and neither with exchanges of atoms, gave main values within 0.05 eV in 25. For a vacancy and an interstitial in SiC they differed by 0.6 and 0.7 eV (19 and 66%). In 6 cases the energy at some charge differed by over 0.1 eV, so the other charges and the levels are less sure. On 67 bindings in 14 semiconductors, r²SCAN in VASP differed by 0.024 eV (2%) on average, and at most by 0.18 eV (43%), for Cu in InP. That leaves out five in which VASP ended in another spin state, and those in which it gave no value. In 58 tests of r²SCAN, PBEsol and RPBE on small cells, these settings gave forces within 0.5% of those at 600 eV with the default cores.", "doubts": ["A charged defect's binding here includes the electrostatic potential of a charged line, which depends on the distance to the other core, and in a real crystal on its screening.", "Some of these results are doubtful; see the notes after them."], "charge": {"at_the_core": 1, "in_the_perfect_crystal": -1}, "binding_energy_eV": {"r²SCAN": 1.51, "HSE06": 1.55, "dielectric-dependent r²SCAN hybrid": 1.46}, "agreement": "All find attraction. They span 0.09 eV, or 6% of their mean size.", "by_charge": {"+3": {"r²SCAN at the core": "5 As at 2.37–2.73 Å, 2.0 μB, but not stable while the clean core is neutral, so the core itself may hold these carriers", "r²SCAN in the perfect crystal": "not calculated"}, "+2": {"r²SCAN at the core": "5 As at 2.44–2.74 Å, 3.0 μB, but not stable while the clean core is neutral, so the core itself may hold these carriers", "r²SCAN in the perfect crystal": "not calculated"}, "+1": {"r²SCAN at the core": "5 As at 2.45–2.81 Å, 4.0 μB", "r²SCAN in the perfect crystal": "4 As at 2.43 Å, 2.0 μB", "binding_eV": {"r²SCAN": 1.79, "HSE06": 2.43}}, "0": {"r²SCAN at the core": "5 As at 2.46–2.86 Å, 3.0 μB", "r²SCAN in the perfect crystal": "4 As at 2.44–2.46 Å, 3.0 μB", "binding_eV": {"r²SCAN": 1.3, "HSE06": 1.56}}, "−1": {"r²SCAN at the core": "5 As at 2.44–2.83 Å, 4.0 μB", "r²SCAN in the perfect crystal": "4 As at 2.46–2.48 Å, 4.0 μB", "binding_eV": {"r²SCAN": 1.32, "HSE06": 1.36}}, "−2": {"r²SCAN at the core": "not calculated", "r²SCAN in the perfect crystal": "4 As at 2.47 Å, 5.0 μB, and metastable, as freeing carriers to a band gains 0.27 eV"}}, "charge_levels": {"about": "Transitions between the charges that count, in eV above the perfect crystal's valence edge, so with no shallow, hydrogen-like ones. HSE06 has only the charges that r²SCAN makes stable, or nearly so, in or near its gap, at the core or in the crystal. The core's are given only within the window in which the clean core stays neutral, as judged by the clean array's bands and by opening or forming a bond to trap two carriers, with like trials of one. Here it's narrowed by a deeper trap, which separate runs found by relaxing a guest's charged form without the guest.", "r²SCAN": {"crystal's_gap": 0.96, "in_the_perfect_crystal": {"+1/0": 0.17, "0/−1": 0.65}, "window": [0.5, 0.77], "at_the_core": {"+1/−1": 0.64}, "binding_eV_with_the_Fermi_level_at_the_window's_ends": [1.46, 1.32]}, "HSE06": {"crystal's_gap": 1.36, "in_the_perfect_crystal": {"+1/0": 0.09, "0/−1": 0.62}, "window": [0.74, 1.06], "at_the_core": {"+1/−1": 0.89}, "binding_eV_with_the_Fermi_level_at_the_window's_ends": [1.65, 1.36]}}, "by_place": {"about": "r²SCAN's binding at each unlike place that it relaxed, with the charge 0 there and in the perfect crystal.", "columns": ["x from the core's middle (Å)", "y", "the clean site's volume (% over the crystal's)", "nearest atoms", "binding (eV)"], "rows": [[-0.5, 1.4, 2.6, "5 As at 2.46–2.86 Å", 1.3], [-0.5, 1.3, 2.6, "5 As at 2.45–2.77 Å", 1.14], [3.0, -0.6, -5.8, "5 As at 2.45–2.88 Å", 0.83], [-3.0, -2.4, 16.5, "4 As at 2.51–2.61 Å", 0.47], [-0.5, 0.3, 8.1, "4 As at 2.42–2.56 Å", 0.43], [10.7, 9.1, -0.2, "4 As at 2.45–2.46 Å", 0.03, "between the dislocations"]]}, "structures_in_r²SCAN": {"about": "Of the main states. Atoms are given in Å from the guest, with z along the line, and at the core y normal to {111}. The crystal's nearest neighbours are 2.45 Å apart. A Löwdin charge depends on its basis, and suits only a comparison of the two places.", "clean_core": {"period_ang": 8.02, "in_8.02_ang_of_line": {"rings_of_3_4_5_or_7_atoms": {"5": 7, "7": 7}, "atoms_without_their_four_usual_neighbours": {"As bonded to 1 As and 2 Ga": 1, "As bonded to 1 As and 3 Ga": 5, "As bonded to 3 Ga": 1}}, "shortest_and_longest_bonds_ang": {"Ga–As": [2.4, 2.64], "As–As": [2.52, 2.53]}, "least_and_greatest_bond_angle_deg": [88, 135]}, "at_the_core": {"ang_from_the_core's_middle": 1.5, "side": "away from the extra half-plane (stretched)", "clean_site's_Voronoi_volume_percent_over_the_crystal's": 2.6, "clean_site's_neighbours": {"As": 4}, "electron's_potential_energy_at_the_clean_site_over_the_far_atoms'_eV": -0.0, "nearest_atoms": "5 As at 2.45–2.81 Å", "ang_off_its_site": 0.33, "host_atoms_that_moved_over_0.3_bonds": 4, "Lowdin_charge_e": 0.82, "moment_added_to_the_cell_muB": 4.0, "guest's_Hirshfeld_moment_muB": 3.65, "charge_correction_eV": 0.05, "atoms": ["Cr 0.00 0.00 0.00", "As 1.15 -0.64 -2.07", "As 0.62 0.72 2.32", "As -0.06 2.54 -0.45", "As -2.28 -1.43 -0.26", "As 1.59 -2.25 0.58", "Ga 3.02 1.19 1.88", "Ga 2.93 0.99 -2.26", "Ga -1.41 3.35 1.42", "Ga -3.53 -0.61 1.68", "Ga 0.07 -1.01 3.95", "As 4.12 0.48 -0.18", "Ga -1.30 3.14 -2.45", "Ga -3.54 -0.58 -2.21", "Ga 0.03 -0.92 -4.14", "As -3.52 1.98 1.65", "As -0.08 2.81 3.39", "Ga 3.97 -1.91 -0.09"]}, "in_the_perfect_crystal": {"nearest_atoms": "4 As at 2.46–2.48 Å", "ang_off_its_site": 0.06, "host_atoms_that_moved_over_0.3_bonds": 0, "Lowdin_charge_e": 0.86, "moment_added_to_the_cell_muB": 4.0, "guest's_Hirshfeld_moment_muB": 3.57, "charge_correction_eV": 0.05, "atoms": ["Cr 0.00 0.00 0.00", "As 1.15 -0.86 -2.00", "As -2.31 -0.86 -0.12", "As 1.25 -0.86 1.95", "As 0.03 2.48 -0.05", "Ga -3.43 -0.04 1.90", "Ga 0.07 -0.04 3.93", "Ga -1.12 3.28 1.93", "Ga 3.45 -0.04 -2.03", "Ga 0.03 -0.04 -4.01", "Ga 2.31 3.28 -0.03", "Ga -1.13 3.28 -2.03", "Ga 1.21 -3.28 1.98", "Ga -2.32 -3.28 -0.06", "Ga 3.52 -0.04 2.00", "Ga -3.49 -0.04 -2.06", "Ga 1.18 -3.29 -2.05"]}}, "notes_on_the_results": {"doubts": ["With the guest replaced by Ga again, the dislocation relaxed up to 0.13 eV below the clean cell in r²SCAN. In every method such a fall is taken off the binding of each state whose core has changed in that way, which for the main one is 0.13 eV in r²SCAN, 0.16 eV in HSE06 and 0.14 eV in the dielectric-dependent r²SCAN hybrid. A state that is only about halfway there is unsure by the whole fall, and a level includes any difference between its two charges' falls.", "Atoms over two bonds from the defect moved by up to 1.2 Å, so the core has shifted or been rebuilt, and the value holds for one defect in each 16 Å of line."]}, "run_times": ["r²SCAN relaxation of the host alone in the dipole's cell, with a search for lower electronic states, in our DFT code (616 atoms): 56 s on one H200.", "a search of a defect's sites and shapes, with the learned potential PET-OMat, 2 runs (576 to 616 atoms): 223 to 234 s each on 16 vCPUs (AMD EPYC).", "r²SCAN relaxation of the defect in the dipole's cell, with a search for lower electronic states, in our DFT code, 37 runs (616 atoms): 99 to 419 s each on one H100.", "relaxations with a learned potential, and not DFT, 9 runs (576 to 616 atoms): 5 to 12 s each on one shared H100.", "r²SCAN relaxation of the host after the guest has left, in the dipole's cell, with a search for lower electronic states, in our DFT code, 7 runs (616 atoms): 60 to 74 s each on one H100.", "HSE06 single point of the defect in the dipole's cell, with a search for lower electronic states, in our DFT code, 5 runs (616 atoms): 167 to 448 s each on one H100.", "HSE06 single point of the host alone in the dipole's cell, with a search for lower electronic states, in our DFT code (616 atoms): 108 s on one H200.", "HSE06 single point of the host after the guest has left, in the dipole's cell, with a search for lower electronic states, in our DFT code (616 atoms): 119 s on one H100.", "r²SCAN relaxation of carriers that the clean core traps, in the dipole's cell, with a search for lower electronic states, in our DFT code, 2 runs (616 atoms): 76 to 83 s each on one H200.", "HSE06 single point of carriers that the clean core traps, in the dipole's cell, with a search for lower electronic states, in our DFT code (616 atoms): 102 s on one H200.", "r²SCAN relaxation of carriers that the clean core traps, in the dipole's cell, with a search for lower electronic states, in our DFT code, 6 runs (616 atoms): 65 to 167 s each on one H100.", "HSE06 single point of carriers that the clean core traps, in the dipole's cell, with a search for lower electronic states, in our DFT code, 2 runs (616 atoms): 119 to 142 s each on one H100.", "dielectric-dependent r²SCAN hybrid single point of the defect in the dipole's cell, with a search for lower electronic states, in our DFT code (616 atoms): 458 s on one H100.", "dielectric-dependent r²SCAN hybrid single point of the host alone in the dipole's cell, with a search for lower electronic states, in our DFT code (616 atoms): 134 s on one H200.", "dielectric-dependent r²SCAN hybrid single point of the host after the guest has left, in the dipole's cell, with a search for lower electronic states, in our DFT code (616 atoms): 150 s on one H100.", "r²SCAN relaxation of the host alone in the perfect supercell, with a search for lower electronic states, in our DFT code (576 atoms): 41 s on one H100.", "r²SCAN relaxation of the defect in the perfect supercell, with a search for lower electronic states, in our DFT code, 5 runs (576 atoms): 138 to 181 s each on one H200.", "HSE06 single point of the defect in the perfect supercell, with a search for lower electronic states, in our DFT code, 3 runs (576 atoms): 120 to 516 s each on one H200.", "HSE06 single point of the host alone in the perfect supercell, with a search for lower electronic states, in our DFT code (576 atoms): 87 s on one H200.", "HSE06 single point of the defect in the perfect supercell, with a search for lower electronic states, in our DFT code (576 atoms): 365 s on one H100.", "dielectric-dependent r²SCAN hybrid single point of the defect in the perfect supercell, with a search for lower electronic states, in our DFT code (576 atoms): 450 s on one H200.", "dielectric-dependent r²SCAN hybrid single point of the host alone in the perfect supercell, with a search for lower electronic states, in our DFT code (576 atoms): 114 s on one H200."]}